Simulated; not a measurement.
{"formula": "InPO4·2H2O", "space_group": "P2_1/c", "property": "band gap under pressure", "method": {"name": "r²SCAN, from cells of slightly less and more volume with the shape and atoms relaxed, at 0 K", "program": "dft", "known_error": "In our tests of r²SCAN on nine mostly stiff crystals without moments, the gap's dE/d ln V was on average 1.0 eV from the measured one and its dE/dP 7 meV per GPa, though a soft crystal's error per GPa can be many times that."}, "notes": ["The remaining notes are on the crystal's structure and ground state.", "The gap in r²SCAN is typically 20 to 30% too narrow, by our tests."], "caution": "Some of these results are doubtful; see the notes after them.", "structure": {"cell": {"a": 5.385, "b": 10.392, "c": 10.083, "beta": 118.81}, "sites": [["In", "4e", 0.123, 0.1714, 0.2112], ["H", "4e", 0.0869, 0.0393, 0.7418], ["H", "4e", 0.3752, 0.1547, 0.5289], ["H", "4e", 0.3588, 0.5466, 0.289], ["H", "4e", 0.4035, 0.6857, 0.0257], ["P", "4e", 0.2675, 0.6431, 0.6742], ["O", "4e", 0.06, 0.6666, 0.7363], ["O", "4e", 0.161, 0.7091, 0.5192], ["O", "4e", 0.1506, 0.5501, 0.2401], ["O", "4e", 0.2962, 0.0034, 0.1601], ["O", "4e", 0.42, 0.1378, 0.4471], ["O", "4e", 0.4413, 0.2012, 0.7147]], "relaxed_in": "r²SCAN", "starting_structure": "a calculated one from the Materials Project"}, "values": {"gap_slope_with_pressure_meV_per_GPa": null, "gap_slope_with_log_volume_eV": null, "least_direct_gap_slope_with_log_volume_eV": null, "hydrostatic_bulk_modulus_GPa": 54.5}, "ground_state": {"method": "r²SCAN", "program": "dft", "energy_above_hull_meV_per_atom": 0, "band_gap_eV": 4.82, "magnetic_order": "none"}, "notes_on_the_results": {"notes": ["With 2% less and more volume (steps of 0.02 in ln V), and the shape and atoms relaxed, the pressure changes by +1.10 and −1.08 GPa, which is a bulk modulus of 54.5 GPa. Each 1% of volume changes a by 0.35%, b by 0.30% and c by 0.54%, and the angles too.", "The r²SCAN gap changes by +87 meV when squeezed and by −96 meV when stretched. Those make no single slope. The squeezed side alone gives a dE/d ln V of −4.34 eV and the stretched side −4.82, and neither counts as a result.", "The least direct gap changes by +87 meV when squeezed and by −96 meV when stretched. Those make no single slope. The squeezed side alone gives a dE/d ln V of −4.34 eV and the stretched side −4.82, and neither counts as a result."]}, "run_times": {"this_property": ["r²SCAN relaxation in a fixed cell, 7 runs (48 atoms, 84 k-points): from 33 s (2 steps) to 84 s (6 steps) on 16 vCPUs (Intel Xeon), summing to 8.0 min.", "r²SCAN single point with band energies, 3 runs (48 atoms, 24 k-points, bands at 68 k-points): 21 to 51 s each on 16 vCPUs (Intel Xeon), summing to 1.8 min.", "Together these used 2.6 vCPU-hours."]}}